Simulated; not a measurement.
{"formula": "BiBO3", "space_group": "R3m", "property": "Bader charges", "method": {"name": "r²SCAN, with Bader's analysis of the density", "program": "our DFT code", "known_error": "In our tests on over 100 crystals, our DFT code's and VASP's mean charges of an element differed by 0.01 e in the median, and by about 0.3 e at most, in perchlorates, where our DFT code's match a calculation with all the electrons."}, "notes": ["A Bader charge is not an oxidation state: in a salt it's usually smaller, and in an alloy it also counts how the atoms share the space.", "Our own script averages the atoms' charges, and gives any maximum of the density on a bond between two like atoms of a non-metal or metalloid to those atoms.", "The values leave out spin–orbit coupling.", "The remaining notes are on the crystal's structure and ground state.", "With spin–orbit coupling a gap in r²SCAN is usually too narrow, so it needn't be nearer the real one than the gap without."], "caution": "The crystal's structure or ground state is in some doubt; see the notes after the results.", "values": {"mean_charges_e": {"Bi": 2.06, "B": 2.42, "O": -1.49}, "mean_basin_volumes_Å3": {"Bi": 18.4, "B": 1.6, "O": 13.9}}, "structure": {"cell": {"a": 5.162, "c": 8.04}, "sites": [["Bi", "3a", 0, 0, 0], ["B", "3a", 0, 0, 0.4967], ["O", "9b", 0.1532, 0.8468, 0.4836]], "relaxed_in": "r²SCAN", "starting_structure": "a calculated one from the Open Quantum Materials Database"}, "ground_state": {"method": "r²SCAN", "program": "our DFT code", "energy_above_hull_meV_per_atom": 44, "magnetic_order": "none"}, "notes_on_the_results": {"notes": ["The remaining notes are on the crystal's structure and ground state.", "Another structure of this formula, a measured one (COD 7209481) in space group P2_1/c, lies 43 meV per atom below the crystal.", "Without spin–orbit coupling, a wide gap in r²SCAN of an oxide of Bi is typically within about 10% of the measured edge of absorption."]}, "run_times": {"this_property": ["Our DFT code, r²SCAN single point with Bader charges (5 atoms, 9×9×9 k-mesh): 14 s on 4 vCPUs (Intel Xeon)."]}}